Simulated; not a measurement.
{"formula": "HfS3", "space_group": "Cmcm", "property": "quasiparticle band gap", "method": {"name": "G₀W₀ from r²SCAN, without phonons or spin–orbit coupling, but for the values that name the coupling", "program": "dft", "known_error": "In our tests on nine chalcogenides, nitrides and silicides of early transition metals, G₀W₀ from r²SCAN missed the measured gap by 0.15 eV on average, and was usually too wide."}, "notes": ["For the gap with spin–orbit coupling, each band edge is moved as the coupling moves it in r²SCAN.", "Excitons absorb light below this gap: by some tens of meV in a covalent semiconductor, by up to several tenths of an eV in an oxide, and by 1 to 4 eV where molecular ions or separate groups, such as NO₂⁻ or VO₄³⁻, hold them.", "The DFT code gives the quasiparticle levels, and our own scripts extrapolate them in plane waves and k-points and interpolate them onto a denser mesh of k-points.", "Coordinates of k are in the reciprocal axes of the conventional cell."], "caution": "The crystal's structure or ground state is in some doubt; see the notes after the results.", "structure": {"cell": {"a": 5.1, "b": 18.193, "c": 3.596}, "sites": [["Hf", "4c", 0, 0.1742, 0.25], ["S", "4c", 0, 0.7239, 0.25], ["S", "8g", 0.2042, 0.9111, 0.25]], "relaxed_in": "r²SCAN+rVV10", "starting_structure": "a calculated one from the Alexandria database"}, "values": {"band_gap_eV": 2.19, "gap_type": "direct", "valence_top_at": "zone-boundary point k = (0, 1, 0)", "conduction_bottom_at": "zone-boundary point k = (0, 1, 0)", "least_direct_gap_eV": 2.19, "numerical_error_eV": 0.06, "quasiparticle_weight_at_valence_top": 0.77, "quasiparticle_weight_at_conduction_bottom": 0.79, "gap_between_the_same_states_in_r²SCAN_eV": 1.25, "gap_between_the_same_states_with_bare_exchange_eV": 7.9, "band_gap_with_spin_orbit_eV": 2.19, "least_direct_gap_with_spin_orbit_eV": 2.19}, "measured": ["Measured on HfS3 (ZrSe3 type, P21/m): optical gap 2.8 eV (optical absorption).", "Measured on HfS3 (monoclinic ZrSe3-type, P21/m): smallest direct gap 2.3 eV (nanostructure, UV-vis-NIR absorption)."], "ground_state": {"method": "r²SCAN+rVV10", "program": "dft", "energy_above_hull_meV_per_atom": 8, "band_gap_eV": 1.23, "band_gap_with_spin_orbit_eV": 1.23, "magnetic_order": "none"}, "notes_on_the_results": {"notes": ["G₀W₀ starts from r²SCAN without rVV10, whose gap on this structure is 1.25 eV.", "On 84 k-points, with the screening and the empty bands cut off at 100 eV, G₀W₀'s gap is an unconverged 2.04 eV. Extrapolating the mesh, from 32 and 84 points, changes that by 0.00 eV. Extrapolating the basis, by runs with harder PAW files and cutoffs of up to 260 eV on a coarser mesh, and by a remainder that is fitted to higher cutoffs in small cells, changes it by +0.15 eV. The numerical error is about ±0.06 eV, mostly from the basis.", "Spin–orbit coupling changes r²SCAN's gap by under 0.02 eV.", "The remaining notes are on the crystal's structure and ground state.", "The crystal lies 8 meV per atom above another structure of this formula, one from the Materials Project in space group P2_1/m."]}, "run_times": {"this_property": ["G₀W₀@r²SCAN quasiparticle energies with their ground state, 4 runs (8 atoms): from 13 s (12 k-points, 423 bands, 100 eV screening cutoff) to 42 s (12 k-points, 847 bands, 165 eV screening cutoff) on 4 vCPUs (AMD EPYC), summing to 1.7 min.", "G₀W₀@r²SCAN quasiparticle energies with their ground state, 2 runs (8 atoms): 26 s (84 k-points, 423 bands, 100 eV screening cutoff) and 37 s (12 k-points, 1,632 bands, 260 eV screening cutoff) on 16 vCPUs (AMD EPYC).", "r²SCAN+rVV10 single point with band energies (8 atoms, 60 k-points, bands at 29 k-points): 10 s on 4 vCPUs (AMD EPYC).", "r²SCAN single point, 2 runs (8 atoms): 8 s (60 k-points) and 10 s (224 k-points) on 4 vCPUs (AMD EPYC).", "r²SCAN single point with band energies, 2 runs (8 atoms, 60 k-points): 6 s (bands at 4 k-points) and 10 s (bands at 68 k-points) on 4 vCPUs (AMD EPYC).", "r²SCAN+SOC single point with band energies (8 atoms, 60 k-points, with a search for the band edges over many further k-points): 10 s on 16 vCPUs (AMD EPYC).", "Together these used 29 vCPU-minutes."]}}